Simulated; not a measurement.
{"title": "Selective deposition: binding and first reactions of SiMe₃(NEt₂) [(diethylamino)trimethylsilane] on bare W(110)", "notation": "A star marks what is bound to the surface. Me is methyl and NEt₂ is diethylamido.", "series": [{"series": "Selective deposition: SiMe₃(NEt₂) [(diethylamino)trimethylsilane] on each surface", "what_changes": "the surface"}, {"series": "Selective deposition: each inhibitor on bare W(110)", "what_changes": "the inhibitor"}], "method": {"slab": "The slab was cut from the bulk crystal, with 4 atomic layers. The lowest 2 are held at the bulk's places. For this record DFT relaxed all but the 32 held atoms of the slab's 64 (W₆₄), in a periodic cell of 10.95 by 10.95 Å at 109° (1.13 nm²) that is 27.5 Å high.", "dft": "Plane-wave PAW DFT, with a cutoff of 510 eV (around which the plane waves fade out), a 3×3 mesh of k-points centred on Γ, Gaussian smearing of 0.2 eV and a dipole correction. Each gas is one molecule in a box, at the same cutoff. Structures were converged on r²SCAN+rVV10's own forces, to 0.03 eV/Å unless a doubt says otherwise, by our optimiser, in which a learned potential only chooses the next point. Each energy is then a single point with a search for lower electronic states, magnetic ones included. The values in optB88-vdW, rev-vdW-DF2 and RPBE are such single points on r²SCAN+rVV10's structures, and not those methods' own minima or saddles. RPBE has no dispersion term, so can put a state that dispersion binds, as it does a large adsorbed molecule, far too high.", "search_for_poses": "Poses of the whole molecule were proposed by the learned potential PET-MAD-S 1.6.0 and another learned potential, from 240 starts and by brief heating. DFT relaxed 6 of the lowest. The bound state is the lowest that stayed whole, of those and of the reactions' own starts, and a lower one may exist.", "search_for_reactions": "The sorts of reaction were chosen by rule, from the molecule's groups and the face's sites. Each was searched with the potential PET-MAD (PET-MAD-S 1.6, learned from r²SCAN without spin), with D3(BJ) added, from many docked starts at a few sites of each kind and from the lowest poses, by climbing from half-made bonds and by driving them. DFT followed the likeliest paths of the likeliest sorts, going by their tops and by how firmly their products are held. A product is its own path's, and a lower one may lie at another site. A saddle has a negative curvature in DFT, and was followed down on both sides. No barrier was searched for between the gas, the bound state and a path's own start. A lower path, or another reaction altogether, may exist.", "warnings": "The optimiser's points go through the program's interface for dynamics, which can warn of a trajectory's energy whenever the search jumps to an unrelated structure. A real change of electronic state at a given structure shows against its single point, and is then listed as a doubt.", "states": "All of these are r²SCAN+rVV10's, unless a key names another method. An atom's number is its place in the cell, and a bonded neighbour is any atom within about 1.3 times the sum of the covalent radii, which at a saddle can be a mere contact. Energies count from the surface before the step, with any arriving gas far away. An imaginary wavenumber is from DFT's curvature along a direction that the optimiser's model gave, so its size is a lower limit. Where a molecule has no bound empty level, its LUMO is a state of its box. A d band's centre is taken from 10 eV below the Fermi level to 5 eV above. The dipole is the whole cell's, and is positive where its positive end is on top. Lists of vibrations hold the other atoms still, and so can give a smaller imaginary one. Positions are those of the molecule and the atoms that hold it, with the vacuum along +z."}, "known_errors": ["This method's transition states missed our check against measurements: r²SCAN+rVV10 put 18 of 19, mostly of small molecules on silicon and metals, lower against the gas than experiments do, and was off by 0.38 eV on average (76% of their mean size, or 3.7 decades in a rate at 250 °C), and rev-vdW-DF2 by 0.30 eV (59%). A second check judged r²SCAN+rVV10's mean errors by pass marks that we fixed beforehand. Its measurements are mostly of small molecules, and its desorptions mostly of weakly bound ones, near 200 K. The 55 free-energy barriers to desorption from metals were 22% off, mostly too high, which passes, but is no better than guessing one value for all (rev-vdW-DF2 was 30% off, mostly too low, and misses). Without Au and Ag r²SCAN+rVV10's error is 32%, which would miss. The 31 on bare oxides and graphite were 18% off, which passes (rev-vdW-DF2 was 29% off, and misses). The 20 prefactors of desorption were 1.5 decades off, mostly too high, which only just passes, but is no better than guessing one value for all. The 16 free-energy barriers to a first reaction on metals were 26% off, mostly too low, which misses (rev-vdW-DF2 was 26% off, mostly too low, and misses). The 14 free-energy barriers to a layer's decomposition on metals were 51% off, mostly too high, which misses, and is no better than guessing one value for all (rev-vdW-DF2 was 50% off, and misses). The worst was four times too high, in a perfect layer that left its fragments no free site, and 3 more layers gave no value. The 10 chances that a precursor reacts at a collision were 4.2 decades off, too high in 8, which misses, and is no better than guessing one value for all (rev-vdW-DF2 was 4.0 decades off, too high in 8, and misses). About half of those references are our estimates from the dose that saturates a face, whereas the calculation is for its best site. The 12 chances that H₂ or CH₄ reacts at a collision with a metal were 1.6 decades off, too high in 12, which passes (rev-vdW-DF2 was 1.0 decades off, too high in 10, and passes). The 43 full layers' densities were 27% off, which misses. On metals the outcome was right for 42 of 43 molecules that react on heating, and 18 of 27 that leave whole, which misses. Another 5 of its slowest cases hadn't ended. No rate was checked for a precursor of Mo, Ru or Hf, on a native oxide, or for any precursor on a layer.", "In r²SCAN+rVV10, 39 bound states moved by 0.02 eV on average (1% of the binding), and by 0.2 eV at most. The tops of 34 fastest reactions moved by 0.11 eV (11% of the barrier): four were lower by 0.1 to 0.5 eV, and three were higher, the worst by 0.8 and 1.2 eV. Once a slower reaction's top fell by 0.5 eV, which made it the fastest. Both searches share their potentials and their rules for sites, so they can miss the same path.", "Outside the rates, energies are electronic ones, extrapolated to no smearing, with no zero-point, thermal or entropy terms and no spin–orbit coupling. They hold for this slab and coverage, and the slab's size wasn't varied for this case.", "The face is one ideal slab, without steps, defects or impurities other than any that its description names, and it carries one such molecule in each cell.", "These are calculated steps on ideal slabs, and no forecast of whether or where a film grows, even where the methods agree. A rule that we built on such steps called 22 of 50 published cases of selective deposition rightly (44%), where always saying “no selectivity” gets 25."], "binding": {"value": {"quantity": "adsorption energy, which is negative where it binds. With its sign turned it's the barrier to desorption, if none lies in the way of adsorption", "eV": {"r²SCAN+rVV10": -1.18, "optB88-vdW": -0.96, "rev-vdW-DF2": -0.91, "RPBE": 1.02}, "agreement": "The slab's 3 methods with dispersion agree on the sign, and span 0.27 eV, or 23% of r²SCAN+rVV10's value. RPBE, without dispersion, has the opposite sign to r²SCAN+rVV10."}, "relaxed_poses_above_the_lowest_in_r²SCAN+rVV10_eV": "0.00, 0.00, 0.00, 0.05, 0.06, 0.06. These are the relaxations' own energies, before any search for a lower magnetic state.", "held_by": "1 bond between its N and the face's W", "shortest_distances_Å": {"its N to the face's W": 2.6}, "its_most_stretched_bond": "Si–N, by 6%", "states": {"the surface alone": {"bonded_neighbours_Å": {"W49": "10 W at 2.68 to 3.16", "W50": "10 W at 2.68 to 3.16"}, "bader_charges_e": {"W49": -0.06, "W50": -0.06}, "work_function_eV": 4.99, "d_band_centres_from_the_fermi_level_eV": {"W49": -0.2, "W50": -0.2}, "dipole_e_Å": 0.06}, "the free molecule": {"bonded_neighbours_Å": {"Si65": "N80 1.73, C74 1.87, C70 1.87, C66 1.88", "N80": "C81 1.45, C79 1.46, Si65 1.73", "H89": "C81 1.10"}, "bader_charges_e": {"Si65": 3.02, "N80": -1.53, "H89": -0.02}, "homo_lumo_gap_eV": {"r²SCAN+rVV10": 4.64}}, "the bound molecule": {"bonded_neighbours_Å": {"W49": "N80 2.60, 10 W at 2.73 to 3.21", "W50": "10 W at 2.68 to 3.18", "Si65": "N80 1.82, C74 1.86, C70 1.87, C66 1.88", "N80": "C81 1.49, C79 1.49, Si65 1.82, W49 2.60", "H89": "C81 1.12"}, "bader_charges_e": {"W49": 0.14, "W50": -0.01, "Si65": 2.97, "N80": -1.42, "H89": -0.06, "sum over the atoms from the gas": -0.1}, "work_function_eV": 3.45, "dipole_e_Å": 1.02}}, "vibrations": {"method": "r²SCAN+rVV10, harmonic, with imaginary wavenumbers written as negative", "moving_atoms": "C7H19NSi", "zero_point_energy_less_the_reactants_eV": -0.04, "wavenumbers_per_cm": [3129, 3119, 3115, 3101, 3095, 3093, 3087, 3065, 3049, 3035, 3033, 3024, 3021, 3001, 2958, 2915, 2873, 2761, 2614, 1490, 1486, 1482, 1471, 1467, 1458, 1450, 1445, 1435, 1431, 1416, 1413, 1392, 1366, 1356, 1325, 1281, 1277, 1274, 1249, 1248, 1181, 1110, 1094, 1077, 1052, 1037, 897, 879, 848, 837, 824, 818, 765, 755, 738, 707, 688, 670, 642, 551, 530, 411, 364, 346, 313, 278, 265, 253, 244, 240, 220, 210, 183, 181, 158, 126, 125, 112, 89, 79, 70, 50, 44, 27]}, "positions_Å": "W49 3.65 5.14 12.75; W50 2.73 7.75 12.64; Si65 4.56 4.69 16.36; C66 4.00 4.67 18.16; H67 3.10 4.08 18.33; H68 3.83 5.66 18.58; H69 4.80 4.20 18.74; C70 4.92 2.92 15.90; H71 4.76 2.25 16.75; H72 4.28 2.53 15.09; H73 5.96 2.81 15.58; C74 6.09 5.74 16.28; H75 6.49 5.87 15.26; H76 6.87 5.24 16.86; H77 5.96 6.74 16.70; C78 1.74 3.43 15.79; C79 1.90 4.92 15.68; N80 3.26 5.43 15.31; C81 3.25 6.91 15.41; C82 2.97 7.60 16.74; H83 0.67 3.19 15.83; H84 2.17 2.89 14.93; H85 2.22 3.01 16.67; H86 1.19 5.34 14.94; H87 1.59 5.37 16.63; H88 4.20 7.28 15.03; H89 2.42 7.26 14.74; H90 2.04 7.28 17.21; H91 3.79 7.46 17.45; H92 2.89 8.67 16.54"}, "reactions": [{"sort": "scission of one of its C–H bonds", "equation": "SiMe₃(NEt₂) → C₇H₁₈NSi* + H*, by C–H scission", "reacting_bonds": {"where_the_path's_search_began": "at a C bonded to three H and one Si, over one W atom", "bonds_to_break": ["C66–H67"], "pairs_that_the_search_drew_together": ["H67–W52", "C66–W52"]}, "outcome": "One saddle was found on the path. The product has a lower form, which a learned potential found and DFT relaxed, and the way to it wasn't calculated. The reaction energy is that form's.", "values": [{"quantity": "barrier, from the bound molecule to the highest saddle", "eV": {"r²SCAN+rVV10": 0.38, "optB88-vdW": 0.52, "rev-vdW-DF2": 0.42, "RPBE": 0.68}, "agreement": "The slab's 3 methods with dispersion span 0.14 eV, or 37% of r²SCAN+rVV10's value."}, {"quantity": "energy of the highest saddle, from the reactants apart", "eV": {"r²SCAN+rVV10": -0.81, "optB88-vdW": -0.43, "rev-vdW-DF2": -0.49, "RPBE": 1.7}, "agreement": "The slab's 3 methods with dispersion agree on the sign, and span 0.38 eV, or 47% of r²SCAN+rVV10's value. RPBE, without dispersion, has the opposite sign to r²SCAN+rVV10."}, {"quantity": "reaction energy with all the products on the surface, from the reactants apart", "eV": {"r²SCAN+rVV10": -2.36, "optB88-vdW": -1.76, "rev-vdW-DF2": -1.89, "RPBE": 0.32}, "agreement": "The slab's 3 methods with dispersion agree on the sign, and span 0.60 eV, or 25% of r²SCAN+rVV10's value. RPBE, without dispersion, has the opposite sign to r²SCAN+rVV10."}], "states": [{"state": "the path's start", "is": "a minimum", "energy_eV": -1.16, "lengths_Å": {"C66–H67": 1.1, "H67–W52": 2.5, "C66–W52": 3.28}, "bonded_neighbours_Å": {"W52": "10 W at 2.68 to 3.18", "C66": "H68 1.09, H69 1.10, H67 1.10, Si65 1.86", "H67": "C66 1.10"}, "bader_charges_e": {"W52": -0.02, "C66": -0.8, "H67": -0.01, "sum over the atoms from the gas": -0.09}, "work_function_eV": 3.44, "dipole_e_Å": 1.03, "other_bonds_since_the_reactants": "W49–N80 formed"}, {"state": "the saddle", "is": "a saddle", "energy_eV": -0.81, "lengths_Å": {"C66–H67": 1.37, "H67–W52": 1.83, "C66–W52": 2.44}, "imaginary_wavenumber_per_cm": 895, "bonded_neighbours_Å": {"W52": "H67 1.83, C66 2.44, 10 W at 2.74 to 3.19", "C66": "H68 1.09, H69 1.10, H67 1.37, Si65 1.87, W52 2.44", "H67": "C66 1.37, W52 1.83"}, "bader_charges_e": {"W52": 0.23, "C66": -0.99, "H67": -0.1, "sum over the atoms from the gas": -0.4}, "work_function_eV": 3.39, "dipole_e_Å": 1.06, "other_bonds_since_the_reactants": "W49–N80 formed"}, {"state": "the path's end", "is": "a minimum", "energy_eV": -2.07, "lengths_Å": {"C66–H67": 2.67, "H67–W52": 2.08, "C66–W52": 2.25}, "bonded_neighbours_Å": {"W52": "H67 2.08, C66 2.25, 10 W at 2.69 to 3.24", "C66": "H68 1.10, H69 1.14, Si65 1.88, W52 2.25, W56 2.52", "H67": "W51 1.92, W63 1.95, W52 2.08"}, "bader_charges_e": {"W52": 0.38, "C66": -1.19, "H67": -0.5, "sum over the atoms from the gas": -1.08}, "work_function_eV": 3.46, "dipole_e_Å": 1.02, "other_bonds_since_the_reactants": "W49–N80, W51–H67, W56–C66, W56–H69 and W63–H67 formed"}, {"state": "the settled product", "bonded_neighbours_Å": {"W52": "H68 2.00, C66 2.42, 10 W at 2.66 to 3.17", "C66": "H69 1.13, H68 1.16, Si65 1.89, W56 2.34, W53 2.34, W52 2.42", "H67": "W63 1.91, W62 2.04, W51 2.05"}, "bader_charges_e": {"W52": 0.12, "C66": -1.29, "H67": -0.51}, "work_function_eV": 3.39, "dipole_e_Å": 1.05}], "vibrations_at_its_top": {"method": "r²SCAN+rVV10, harmonic, with imaginary wavenumbers written as negative", "moving_atoms": "C7H19NSiW", "zero_point_energy_less_the_reactants_eV": -0.16, "wavenumbers_per_cm": [3119, 3114, 3107, 3102, 3094, 3087, 3062, 3053, 3037, 3032, 3025, 3020, 3019, 2973, 2856, 2834, 2809, 2769, 1740, 1493, 1487, 1486, 1472, 1462, 1457, 1452, 1440, 1434, 1399, 1383, 1380, 1369, 1358, 1339, 1313, 1276, 1270, 1245, 1177, 1136, 1108, 1091, 1078, 1060, 1050, 1024, 889, 864, 826, 805, 796, 773, 763, 741, 710, 675, 653, 643, 582, 526, 508, 422, 356, 349, 331, 327, 279, 264, 254, 246, 225, 221, 206, 187, 170, 154, 145, 137, 131, 123, 114, 114, 98, 61, 58, 48, -901]}, "positions_Å": {"the saddle": "W49 3.63 5.15 12.76; W52 4.55 2.57 12.75; Si65 4.69 4.11 15.86; C66 4.76 2.37 15.18; H67 4.81 1.44 14.17; H68 4.00 1.78 15.70; H69 5.73 2.03 15.58; C70 6.33 5.00 15.75; H71 6.53 5.64 14.87; H72 6.44 5.69 16.59; H73 7.15 4.27 15.81; C74 4.36 3.87 17.71; H75 5.17 4.30 18.31; H76 4.30 2.81 17.96; H77 3.43 4.34 18.06; C78 1.70 3.35 15.74; C79 2.02 4.82 15.61; N80 3.40 5.20 15.18; C81 3.62 6.63 15.57; C82 3.63 7.01 17.04; H83 0.62 3.21 15.78; H84 2.09 2.75 14.90; H85 2.14 2.91 16.64; H86 1.30 5.31 14.92; H87 1.81 5.29 16.58; H88 4.55 6.95 15.11; H89 2.81 7.21 15.07; H90 2.71 6.77 17.57; H91 4.46 6.55 17.58; H92 3.76 8.09 17.09", "the settled product": "W49 3.61 5.19 12.79; W51 5.49 -0.01 12.65; W52 4.56 2.59 12.62; W53 6.38 5.15 12.67; W56 7.34 2.57 12.67; W62 3.65 -2.59 12.66; W63 2.72 0.01 12.63; Si65 5.40 4.72 15.67; C66 5.99 3.53 14.32; H67 4.00 -0.89 13.73; H68 5.13 2.78 14.52; H69 6.84 2.96 14.80; C70 6.58 6.09 16.14; H71 6.55 6.99 15.52; H72 6.45 6.36 17.19; H73 7.59 5.68 16.02; C74 5.28 3.69 17.23; H75 4.84 4.25 18.06; H76 6.31 3.43 17.52; H77 4.73 2.75 17.12; C78 2.36 3.11 15.70; C79 2.59 4.59 15.93; N80 3.71 5.29 15.21; C81 3.56 6.75 15.56; C82 3.44 7.11 17.04; H83 3.25 2.53 15.49; H84 1.87 2.68 16.57; H85 1.63 2.95 14.87; H86 1.67 5.14 15.67; H87 2.75 4.73 17.01; H88 4.40 7.28 15.12; H89 2.65 7.11 15.05; H90 4.23 6.65 17.64; H91 3.55 8.20 17.12; H92 2.48 6.85 17.46"}}, {"sort": "scission of its Si–NEt₂ bond", "equation": "SiMe₃(NEt₂) → SiMe₃* + NEt₂*", "reacting_bonds": {"where_the_path's_search_began": "with the molecule's Si brought to a W atom bonded to ten W, and its N to a W atom bonded to ten W", "bonds_to_break": ["Si65–N80"], "pairs_that_the_search_drew_together": ["Si65–W52", "N80–W64"]}, "outcome": "One saddle was found on the path. The product has a lower form, which a learned potential found and DFT relaxed, and the way to it wasn't calculated. The reaction energy is that form's.", "values": [{"quantity": "barrier, from the bound molecule to the highest saddle", "eV": {"r²SCAN+rVV10": 0.65, "optB88-vdW": 0.96, "rev-vdW-DF2": 0.74, "RPBE": 1.17}, "agreement": "The slab's 3 methods with dispersion span 0.31 eV, or 48% of r²SCAN+rVV10's value."}, {"quantity": "energy of the highest saddle, from the reactants apart", "eV": {"r²SCAN+rVV10": -0.53, "optB88-vdW": 0.01, "rev-vdW-DF2": -0.17, "RPBE": 2.19}, "agreement": "The slab's 3 methods with dispersion lie on both sides of zero, and span 0.54 eV, or 102% of r²SCAN+rVV10's value. RPBE, without dispersion, has the opposite sign to r²SCAN+rVV10."}, {"quantity": "reaction energy with all the products on the surface, from the reactants apart", "eV": {"r²SCAN+rVV10": -2.54, "optB88-vdW": -1.94, "rev-vdW-DF2": -2.09, "RPBE": 0.2}, "agreement": "The slab's 3 methods with dispersion agree on the sign, and span 0.60 eV, or 24% of r²SCAN+rVV10's value. RPBE, without dispersion, has the opposite sign to r²SCAN+rVV10."}], "states": [{"state": "the saddle", "is": "a saddle", "energy_eV": -0.53, "lengths_Å": {"Si65–N80": 2.03, "Si65–W52": 2.84, "N80–W64": 2.25}, "imaginary_wavenumber_per_cm": 83, "bonded_neighbours_Å": {"W52": "H71 2.06, C70 2.48, 10 W at 2.69 to 3.23, Si65 2.84", "W64": "N80 2.25, 10 W at 2.69 to 3.21", "Si65": "C66 1.91, C74 1.92, C70 2.00, N80 2.03, W52 2.84, W63 3.15", "N80": "C79 1.47, C81 1.48, Si65 2.03, W64 2.25"}, "bader_charges_e": {"W52": 0.16, "W64": 0.25, "Si65": 2.34, "N80": -1.33, "sum over the atoms from the gas": -0.61}, "work_function_eV": 3.56, "dipole_e_Å": 0.95, "other_bonds_since_the_reactants": "W52–C70, W52–H71, W61–H89, W63–Si65 and W63–H68 formed"}, {"state": "the settled product", "bonded_neighbours_Å": {"W52": "H72 2.13, C70 2.64, 10 W at 2.74 to 3.20, Si65 2.77", "W64": "Si65 2.61, 10 W at 2.68 to 3.18", "Si65": "C74 1.90, C70 1.92, C66 1.92, W64 2.61, W52 2.77, W63 2.78", "N80": "C81 1.48, C79 1.50, W60 2.22, W56 2.26"}, "bader_charges_e": {"W52": 0.11, "W64": 0.03, "Si65": 1.82, "N80": -1.16}, "work_function_eV": 3.45, "dipole_e_Å": 1.03}]}], "rates": {"about": "Rates are by transition-state theory, from each named method's energies on r²SCAN+rVV10's structures, with a value for each temperature. The spread is the range of the methods' logarithms. rev-vdW-DF2 and optB88-vdW are close kin, so their agreement shows little. Gases are ideal, with their translation, rigid rotation, symmetry number and spin. Calculated vibrations are r²SCAN+rVV10's harmonic ones, of the whole molecule and of the surface's light atoms that it engages. A small imaginary one counts as real, and any under 50 cm⁻¹ is raised to that. Estimated vibrations come from a rule of ours, which turns a gas's rigid motions into soft vibrations and is fitted to calculated ones, so their prefactors are only typical ones. On 919 calculated states, most of them outside that fit, it misses the free energy's thermal part by 12% on average (about 13-fold in a rate at 280 °C), and by far more with bulky ligands, so it's shifted to match a like calculated state where there is one. Every site is taken to cover 0.2 nm², to match the calculated one, to ignore its neighbours and to trap each molecule that strikes it while it's empty. Desorption follows from that by detailed balance. “At once” marks a constant over kT/h, about 10¹³ s⁻¹, where this theory fails and no spread is given. A reaction's rate is how fast an unreacted site is converted for good, if that were its only reaction. A product can fall back until its by-product leaves, or until a further step uses it up, which is assumed to take a second. Only the time that a site spends unreacted is counted, so a rate can exceed that step's. An H atom that splits off an arriving molecule on a metal is assumed not to return. The rate includes the wait for a molecule, so it can't exceed the collisions, and methods that all reach that limit may still differ on the barrier. Tunnelling, other conformers and a weakly bound molecule's free gliding are left out, so the spread isn't the whole error. These are single steps on an ideal face, and not rates of growth.", "celsius": [150, 250, 350, 450], "gas_pressure_Pa": 10, "log10_collisions_with_a_site_per_second": [4.3, 4.3, 4.2, 4.2], "the_whole_molecule": {"vibrations": "calculated", "entropy_of_adsorption_J_per_mol_K_at_250_C_and_1_bar": -210, "desorption": {"log10_prefactor_per_second_at_250_C": 19.0, "arrhenius_activation_energy_eV_at_250_C": {"r²SCAN+rVV10": 1.16, "rev-vdW-DF2": 0.88, "optB88-vdW": 0.93}, "log10_rate_constant_per_second": {"r²SCAN+rVV10": [5.2, 7.9, 9.6, 10.9], "rev-vdW-DF2": [8.5, 10.5, 11.9, 12.8], "optB88-vdW": [7.9, 10.0, 11.5, 12.5], "spread": [3.3, 2.6, 2.3, 1.9]}}, "log10_share_of_sites_taken_if_it_did_not_react": {"r²SCAN+rVV10": [-0.9, -3.6, -5.4, -6.7], "rev-vdW-DF2": [-4.2, -6.2, -7.6, -8.6], "optB88-vdW": [-3.6, -5.8, -7.2, -8.3], "spread": [3.3, 2.6, 2.2, 1.9]}}, "reactions": [{"equation": "SiMe₃(NEt₂) → C₇H₁₈NSi* + H*, by C–H scission", "note": "By r²SCAN+rVV10 at 350 °C its H could return within a second, so its rate holds only if that H is carried off.", "vibrations": "calculated", "over_its_transition_state_from_the_bound_molecule": {"log10_prefactor_per_second_at_250_C": 11.8, "arrhenius_activation_energy_eV_at_250_C": {"r²SCAN+rVV10": 0.26, "rev-vdW-DF2": 0.3, "optB88-vdW": 0.41}, "log10_rate_constant_per_second": {"r²SCAN+rVV10": [8.7, 9.3, 9.7, 10.0], "rev-vdW-DF2": [8.2, 8.9, 9.4, 9.7], "optB88-vdW": [6.9, 7.8, 8.5, 9.0], "spread": [1.8, 1.5, 1.2, 1.0]}}, "log10_reverse_rate_constant_per_second": {"r²SCAN+rVV10": [-5.2, -1.6, 0.9, 2.7], "rev-vdW-DF2": [-3.4, -0.2, 2.1, 3.7], "optB88-vdW": [-2.5, 0.6, 2.7, 4.2], "spread": [2.7, 2.2, 1.8, 1.5]}, "log10_chance_that_a_colliding_molecule_reacts_before_it_leaves": {"r²SCAN+rVV10": [0.0, 0.0, -0.3, -0.9], "rev-vdW-DF2": [-0.5, -1.7, -2.5, -3.1], "optB88-vdW": [-1.0, -2.2, -3.0, -3.5], "spread": [1.0, 2.2, 2.7, 2.6]}, "log10_rate_per_site_per_second_if_it_were_the_only_reaction": {"r²SCAN+rVV10": [4.3, 4.3, 4.0, 3.3], "rev-vdW-DF2": [3.9, 2.6, 1.7, 1.1], "optB88-vdW": [3.3, 2.1, 1.3, 0.7], "spread": [1.0, 2.2, 2.7, 2.6]}}, {"equation": "SiMe₃(NEt₂) → SiMe₃* + NEt₂*", "vibrations": "calculated and estimated", "over_its_transition_state_from_the_bound_molecule": {"log10_prefactor_per_second_at_250_C": 10.6, "log10_rate_constant_per_second": {"r²SCAN+rVV10": [3.9, 5.2, 6.1, 6.7], "rev-vdW-DF2": [2.9, 4.4, 5.4, 6.1], "optB88-vdW": [0.2, 2.2, 3.6, 4.5], "spread": [3.7, 3.0, 2.5, 2.2]}}, "log10_rate_per_site_per_second_if_it_were_the_only_reaction": {"r²SCAN+rVV10": [3.0, 1.6, 0.7, 0.0], "rev-vdW-DF2": [-1.3, -1.9, -2.3, -2.5], "optB88-vdW": [-3.3, -3.5, -3.7, -3.7], "spread": [6.3, 5.1, 4.4, 3.7]}}]}, "run_times": ["placing of the adsorbate's starts, by geometry alone: 6 s on 4 vCPUs (AMD EPYC).", "relaxations with a learned potential, and not DFT, 2 runs (92 atoms): 1 to 36 s each on one shared H100.", "anneals by molecular dynamics, and relaxations with a learned potential, and not DFT, 3 runs (92 atoms): 32 to 79 s each on one shared H100.", "search for poses with the learned potential PET-MAD-S 1.6.0 and D3 (92 atoms): 2,008 s on 16 vCPUs (AMD EPYC).", "r²SCAN+rVV10 relaxation, with the learned potential PET-MAD choosing the steps, 9 runs (64 to 92 atoms): 89 to 471 s each on 16 vCPUs (AMD EPYC, Intel Xeon).", "r²SCAN+rVV10 single point, with a search for lower electronic states, 10 runs (64 to 92 atoms): 486 to 2,544 s each on 16 vCPUs (AMD EPYC, Intel Xeon).", "r²SCAN+rVV10 relaxation of a molecule in the DFT code, with the learned potential PET-MAD choosing the steps (28 atoms): 52 s on 8 vCPUs (AMD EPYC).", "r²SCAN+rVV10 single point of a molecule in the DFT code, with a search for lower electronic states (28 atoms): 53 s on 8 vCPUs (AMD EPYC).", "search for the step's paths with the learned potential PET-MAD and D3(BJ), 2 runs (92 atoms): 1,531 to 2,291 s each on 16 vCPUs (AMD EPYC, Intel Xeon).", "r²SCAN+rVV10 search for saddles and their ends in the DFT code, with the learned potential PET-MAD choosing the steps, 2 runs (92 atoms): 1,349 to 1,802 s each on 32 vCPUs (AMD EPYC, Intel Xeon).", "rev-vdW-DF2 single point, with a search for lower electronic states, 4 runs (64 to 92 atoms): 253 to 636 s each on 16 vCPUs (AMD EPYC).", "optB88-vdW single point, with a search for lower electronic states, 4 runs (64 to 92 atoms): 306 to 496 s each on 16 vCPUs (AMD EPYC, Intel Xeon).", "RPBE single point, with a search for lower electronic states, 4 runs (64 to 92 atoms): 242 to 757 s each on 16 vCPUs (AMD EPYC, Intel Xeon).", "rev-vdW-DF2 single point of a molecule in the DFT code, with a search for lower electronic states (28 atoms): 42 s on 8 vCPUs (AMD EPYC).", "optB88-vdW single point of a molecule in the DFT code, with a search for lower electronic states (28 atoms): 127 s on 8 vCPUs (Intel Xeon).", "RPBE single point of a molecule in the DFT code, with a search for lower electronic states (28 atoms): 81 s on 8 vCPUs (Intel Xeon).", "rev-vdW-DF2 single points on 3 structures in the DFT code, with a search for lower electronic states, 2 runs (92 atoms): 848 to 1,300 s each on 16 vCPUs (AMD EPYC, Intel Xeon).", "optB88-vdW single points on 3 structures in the DFT code, with a search for lower electronic states, 2 runs (92 atoms): 878 to 1,664 s each on 16 vCPUs (AMD EPYC, Intel Xeon).", "RPBE single points on 3 structures in the DFT code, with a search for lower electronic states, 2 runs (92 atoms): 805 to 933 s each on 16 vCPUs (AMD EPYC).", "r²SCAN+rVV10 force constants by finite differences in the DFT code, 25 runs (64 to 92 atoms): 469 to 5,816 s each on 16 vCPUs (AMD EPYC, Intel Xeon).", "r²SCAN+rVV10 force constants by finite differences in the DFT code (28 atoms): 2,334 s on 8 vCPUs (AMD EPYC)."]}